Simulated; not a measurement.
{"formula": "C18H19BrO2", "space_group": "P2_1", "property": "orbital make-up of the electronic states", "method": {"name": "r²SCAN+rVV10, with Löwdin's projections of the states", "program": "our DFT code", "known_error": "In our tests on 61 crystals, our DFT code and VASP agreed within 0.05 eV on a centre and 1 point on a share nine times in ten, but another choice of orbitals often changes a share by 10 to 60% of itself, and typically moves a centre by 0.1 eV, or by 0.3 for an early metal's d and 0.7 for a metal's p."}, "notes": ["Our DFT code projects the states on free atoms' orbitals, made orthogonal by Löwdin's method, and our own script averages over energy, so counts and shares are approximate.", "A shell's centre is the mean energy of the middle 80% of its filled states, over all its element's atoms, and its marks are the means around their 10% and 90% points. Its count includes its share of the bonds, so a formally empty shell has one too.", "What a shell has below the lowest energy that is counted, as in the 2s bands of N, O and F, is left out, so its count can be short.", "Energies are from the valence-band top, and states are counted down to −12 eV. A shell may have gaps between its marks, so its centre is a mean and needn't be a level. Weight in a distant band can pull a mark far out, and the centre too.", "The shares of the highest filled and the lowest empty state are means over any states that are degenerate with them. Those within 0.3 eV can differ, since a flatter band nearby can outweigh that state.", "The rest of the states lies in shells that aren't named, such as most elements' outer s, or in no orbital, as between the atoms.", "These states are calculated without spin–orbit coupling, which would split Br 4p.", "The remaining notes are on the crystal's structure and ground state.", "In a crystal of molecules, the gap in r²SCAN+rVV10 was typically 35 to 45% narrower than by G₀W₀ in our tests."], "structure": {"cell": {"a": 8.084, "b": 6.391, "c": 13.901, "beta": 94.44}, "sites": [["C", "2a", 0.0367, 0, 0.0505], ["C", "2a", 0.0448, 0.2867, 0.3727], ["C", "2a", 0.0758, 0.1637, 0.2041], ["C", "2a", 0.1026, 0.5749, 0.8047], ["C", "2a", 0.1336, 0.5168, 0.9118], ["C", "2a", 0.134, 0.3282, 0.4707], ["C", "2a", 0.1629, 0.0162, 0.1378], ["C", "2a", 0.1601, 0.1819, 0.3054], ["C", "2a", 0.1902, 0.8, 0.1844], ["C", "2a", 0.2247, 0.9768, 0.3471], ["C", "2a", 0.23, 0.1426, 0.5108], ["C", "2a", 0.2381, 0.8079, 0.2905], ["C", "2a", 0.274, 0.9763, 0.4517], ["C", "2a", 0.2774, 0.1415, 0.6096], ["C", "2a", 0.3679, 0.8125, 0.4959], ["C", "2a", 0.3668, 0.9751, 0.6516], ["C", "2a", 0.3607, 0.1156, 0.8092], ["C", "2a", 0.4117, 0.8087, 0.5937], ["H", "2a", -0.0022, 0.4336, 0.3406], ["H", "2a", 0.0635, 0.6872, 0.6192], ["H", "2a", 0.0459, 0.3777, 0.522], ["H", "2a", 0.0713, 0.319, 0.1709], ["H", "2a", 0.0755, 0.7082, 0.1709], ["H", "2a", 0.1086, 0.4371, 0.7586], ["H", "2a", 0.1929, 0.6879, 0.7821], ["H", "2a", 0.2017, 0.3711, 0.9265], ["H", "2a", 0.2011, 0.6394, 0.9532], ["H", "2a", 0.2205, 0.459, 0.4654], ["H", "2a", 0.2249, 0.1179, 0.8062], ["H", "2a", 0.2422, 0.2735, 0.6525], ["H", "2a", 0.2683, 0.2853, 0.3008], ["H", "2a", 0.2822, 0.7132, 0.1466], ["H", "2a", 0.2835, 0.6608, 0.3215], ["H", "2a", 0.4107, 0.6858, 0.4526], ["H", "2a", 0.4087, 0.072, 0.8817], ["H", "2a", 0.4071, 0.2706, 0.7911], ["H", "2a", 0.4806, 0.6786, 0.6268], ["O", "2a", 0.0668, 0.9835, 0.9671], ["O", "2a", 0.4164, 0.9593, 0.7467], ["Br", "2a", 0.3751, 0.1297, 0.1017]], "relaxed_in": "r²SCAN+rVV10", "starting_structure": "a measured one from the Crystallography Open Database"}, "values": {"filled_shells": {"C 2p": {"electrons_per_atom": 2.8, "centre_eV": -5.2, "lower_mark_eV": -9.2, "upper_mark_eV": -1.7}, "H 1s": {"electrons_per_atom": 0.7, "centre_eV": -5.57, "lower_mark_eV": -9.7, "upper_mark_eV": -2.7}, "O 2p": {"electrons_per_atom": 4.3, "centre_eV": -4.66, "lower_mark_eV": -8.0, "upper_mark_eV": -1.2}, "Br 4p": {"electrons_per_atom": 5.1, "centre_eV": -2.44, "lower_mark_eV": -5.6, "upper_mark_eV": -1.8}}, "shares_within_0.3_eV_of_the_valence_band_top_percent": {"C 2p": 80, "O 2p": 13, "H 1s": 6, "the rest": 1}, "shares_within_0.3_eV_of_the_conduction_band_bottom_percent": {"C 2p": 52, "O 2p": 21, "H 1s": 9, "Br 4p": 8, "the rest": 9}, "shares_of_the_highest_filled_state_percent": {"C 2p": 79, "O 2p": 14, "H 1s": 6, "the rest": 1}, "shares_of_the_lowest_empty_state_percent": {"C 2p": 52, "O 2p": 21, "H 1s": 9, "Br 4p": 8, "the rest": 11}}, "ground_state": {"method": "r²SCAN+rVV10", "program": "our DFT code", "energy_above_hull_meV_per_atom": 169, "magnetic_order": "none"}, "run_times": {"this_property": ["Our DFT code, r²SCAN+rVV10 single point with density of states (80 atoms, 36 k-points, 252-point k-mesh for the density of states): 3.0 min on 16 vCPUs (AMD EPYC)."]}}